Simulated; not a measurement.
{"formula": "Rb2CrI2Cl2", "space_group": "Cmce", "property": "magnetic ground state among collinear orders", "method": {"name": "r²SCAN+U+rVV10 (U = 1 eV on Cr)", "program": "dft", "known_error": "On oxides and halides with a U in our tests, it told rightly whether a magnet has a net moment or is an antiferromagnet in 158 of 184, missed measured ordered moments by 0.3 μB on average, and gave an order to 10 of 11 that really have none. Its competing phases and elements may have used any of our builds. Put on one zero, their energies agreed within 0.13 meV per atom in nine of ten, but about one magnetic run in fifty ended in another state."}, "notes": ["The moments are spins alone, and a site's is that within a sphere whose radius is about 0.4 of its atom's shortest bond.", "The values with spin–orbit coupling rest on a further run, with no atom moved and the spins started along c. All the others leave it out.", "In our tests on five chlorides and bromides, the gap in r²SCAN with a U was up to 1.5 eV too narrow."], "caution": "Some of these results are doubtful; see the notes after them.", "structure": {"cell": {"a": 17.417, "b": 7.324, "c": 7.324}, "sites": [["Rb", "8d", 0.3733, 0, 0], ["Cr", "4a", 0, 0, 0], ["I", "8d", 0.162, 0, 0], ["Cl", "8f", 0, 0.2311, 0.2311]], "relaxed_in": "r²SCAN+U+rVV10 (U = 1 eV on Cr)", "starting_structure": "a calculated one from the Materials Project"}, "values": {"magnetic_order": "ferromagnetic", "kind_of_order_is_decided_in_this_method": false, "net_moment_μB_per_formula_unit": 4.0, "magnetisation_T": 0.2, "site_moments_μB": {"Cr": 3.5}, "with_spin_orbit": {"sizes_of_spin_moments_μB": {"Cr": 3.5}, "net_spin_moment_μB_per_formula_unit": 4.0}, "without_it_on_the_same_k_points": {"sizes_of_spin_moments_μB": {"Cr": 3.5}, "net_spin_moment_μB_per_formula_unit": 4.0}, "list_of_orders": [{"order": "parallel spins", "energy_meV_per_magnetic_atom": 0}, {"order": "spins opposed in none of the Cr–Cr pairs at 5.18 Å and all at 9.45 Å", "energy_meV_per_magnetic_atom": 0.2}, {"order": "spins opposed in 1/4 of the Cr–Cr pairs at 5.18 Å and 1/4 at 9.45 Å", "energy_meV_per_magnetic_atom": 15.2}, {"order": "spins opposed in half of the Cr–Cr pairs at 5.18 Å and none at 9.45 Å", "energy_meV_per_magnetic_atom": 35}, {"order": "spins opposed in all of the Cr–Cr pairs at 5.18 Å and all at 9.45 Å", "energy_meV_per_magnetic_atom": 73}]}, "ground_state": {"method": "r²SCAN+U+rVV10", "program": "dft", "energy_above_hull_meV_per_atom": 0}, "notes_on_the_results": {"notes": ["By their coarse meshes of k-points, the list's energies can be several meV off.", "Learned potentials relaxed some other structures of this formula and put them higher, and DFT didn't calculate them, so one may still be lower.", "The magnetic order is undecided, since the lowest states are too close to rank with confidence. One of them has opposed spins and no net moment, and the values are for another. The pairs that Cl bridges at over 140° are Cr–Cl–Cr at 5.18 Å (180°).", "This is the lowest state found from nine collinear starts. The list's distances and energies, per Cr, are from rougher runs with fewer k-points, on the structure relaxed from parallel spins. With the full k-points, and relaxed only where that promised a gain, the best other state lies 0.3 meV per Cr higher. The gap depends on the order: in r²SCAN+U+rVV10 and on the same k-points, another state, with opposed spins and no net moment, has a gap that is 0.09 eV wider. The list leaves out further states, from +35 up.", "The electrons with a U may settle in several states, and this is the lowest that a search found in this cell."]}}